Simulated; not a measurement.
{"formula": "CaMgNiF6", "space_group": "P-31c", "property": "orbital make-up of the electronic states", "method": {"name": "r²SCAN+U (U = 2.4 eV on Ni), with Löwdin's projections of the states", "program": "our DFT code", "known_error": "In our tests on eleven compounds of Cr to Ni, VASP's U, which acts on other orbitals than our DFT code's, gave the d states 1 to 9 points more of the valence edge, in one made the lowest empty state another band's, and moved the d states' centre up by up to 0.4 eV and the anion's p down by up to 0.6 in the five where those were compared, while another choice of orbitals often changes a share by 10 to 60% of itself."}, "notes": ["Our DFT code projects the states on free atoms' orbitals, made orthogonal by Löwdin's method, and our own script averages over energy, so counts and shares are approximate.", "A shell's centre is the mean energy of the middle 80% of its filled states, over all its element's atoms, and its marks are the means around their 10% and 90% points. Its count includes its share of the bonds, so a formally empty shell has one too.", "What a shell has below the lowest energy that is counted, as in the 2s bands of N, O and F, is left out, so its count can be short.", "Energies are from the valence-band top, and states are counted down to −12 eV. A shell may have gaps between its marks, so its centre is a mean and needn't be a level. Weight in a distant band can pull a mark far out, and the centre too.", "The U lowers the filled states of the shell that it acts on and raises the empty ones, so these figures depend on its size.", "The shares of the highest filled and the lowest empty state are means over any states that are degenerate with them. Those within 0.3 eV can differ, since a flatter band nearby can outweigh that state.", "The rest of the states lies in shells that aren't named, such as most elements' outer s, or in no orbital, as between the atoms. Most metals' empty p shells aren't projected on, so their neighbours' counts and shares take in part of that weight.", "The empty d shell of Ca is projected on for the shares, and not for the counts.", "The d shell of Ca is wide enough to take in part of the neighbours' states, so its weight in the filled states can be too high.", "The remaining notes are on the crystal's structure and ground state.", "In our tests on five chlorides and bromides, the gap in r²SCAN with a U was up to 1.5 eV too narrow. We have tested no fluoride, whose gap may be several eV too narrow.", "r²SCAN+U can choose the wrong magnetic order, or give one to a crystal that really has none."], "caution": "The crystal's structure or ground state is in some doubt; see the notes after the results.", "values": {"filled_shells": {"Ni 3d": {"electrons_per_atom": 8.1, "centre_eV": -1.34, "lower_mark_eV": -4.4, "upper_mark_eV": -0.1}, "F 2p": {"electrons_per_atom": 5.8, "centre_eV": -2.66, "lower_mark_eV": -4.1, "upper_mark_eV": -1.3}}, "shares_within_0.3_eV_of_the_valence_band_top_percent": {"Ni 3d": 67, "F 2p": 31, "the rest": 1}, "shares_within_0.3_eV_of_the_conduction_band_bottom_percent": {"Ni 3d": 89, "F 2p": 8, "Ca 3d": 1, "the rest": 2}, "shares_of_the_highest_filled_state_percent": {"Ni 3d": 76, "F 2p": 23}, "shares_of_the_lowest_empty_state_percent": {"Ni 3d": 88, "F 2p": 8, "Ca 3d": 2, "the rest": 3}, "other_spins_edge_below_the_valence_band_top_eV": 0.15, "other_spins_edge_above_the_conduction_band_bottom_eV": 0.81, "top_and_bottom_have_opposite_spins": false}, "structure": {"cell": {"a": 5.177, "c": 9.76}, "sites": [["Ca", "2b", 0, 0, 0], ["Mg", "2c", "1/3", "2/3", 0.25], ["Ni", "2d", "2/3", "1/3", 0.25], ["F", "12i", 0.0036, 0.3555, 0.139]], "relaxed_in": "r²SCAN+U (U = 2.4 eV on Ni)", "starting_structure": "a calculated one from the Alexandria database"}, "ground_state": {"method": "r²SCAN+U", "program": "our DFT code", "energy_above_hull_meV_per_atom": 20, "magnetic_order": "ferromagnetic", "kind_of_order_is_decided_in_this_method": false}, "notes_on_the_results": {"notes": ["The remaining notes are on the crystal's structure and ground state.", "The magnetic order is undecided, since the lowest states are too close to rank with confidence."]}, "run_times": {"this_property": ["Our DFT code, r²SCAN+U single point with density of states, 2 runs (18 atoms, 108 k-points, 1,014-point k-mesh for the density of states, spin-polarised): 27 to 32 s each on 16 vCPUs (AMD EPYC).", "Of these, the runs added for the analysis of the shells (methods run: r²SCAN+U) used 7.2 vCPU-minutes.", "Of these, the runs added for the analysis of the band edges (methods run: r²SCAN+U) used 8.5 vCPU-minutes.", "A calculation may also rest on runs that weren't added for it."]}}